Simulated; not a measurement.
{"material": "amorphous Hf₈₄La₁₆ oxide", "family": "amorphous high-κ oxides", "design": {"base": "Hf", "second": "La", "second_percent": 16, "third": null, "third_percent": 0, "fourth": null, "fourth_percent": 0, "nitrogen": 0}, "nominal_atomic_percent": {"Hf": 28.77, "La": 5.48, "O": 65.75}, "method": "One cell of this glass, which learned potentials quenched from the melt and DFT then relaxed. One cell's values scatter about the glass's. Springs kept the hot anions from pairing. So fast a quench leaves more disorder than a real glass has, and the composition may really crystallise or unmix. VASP then calculated the cells in r²SCAN+rVV10 at one k-point, without spin. A cell counts as relaxed if no force is over 0.15 eV/Å. A learned potential proposes how the ions follow a strain or a field, and directions in which it slides are pinned. That can leave one cell's modulus a fifth too high. The moduli are Voigt's averages, an upper bound. Neighbours are counted within 1.32 times the cation's usual distance to its three nearest anions, and their means are over the cations. The mean bond length averages each kind of bond's median. The formation energy is from the elements' crystals and molecules, whose runs had their own cutoff and k-meshes, with no correction. The electrons' responses are plain r²SCAN's. The spectrum is of independent electrons on a finer mesh, with the empty bands raised by HSE06's shift. Tauc's line is fitted where α is 30,000 to 200,000 per cm, and no gap is given where it ends well below the cells' lowest transitions. The index is at 633 nm, from ε∞ in a finite field, with that spectrum's dispersion.", "check_against_measurements": {"summary": "Against measurements on dense films and bulk glasses of oxides and oxynitrides, this method's mean error, and its root-mean-square error in a change, were: density 1% low and 5% (45 cases); Young's modulus 18% low and 21% (29 cases); index 1% high and 3% (34 cases); dielectric constant κ 3% low and 37% (76 cases); Tauc gap 13% low and 23% (31 cases, and 1 with no value). Over amorphous materials of all sorts, they were 1% high and 2% for 50 bond lengths, and 1% high and 13% for 53 coordination numbers. No formation energy or thermal conductivity was compared.", "properties": {"density": {"bar": "met", "least_change_taken_as_resolved": "12%"}, "Young's modulus": {"bar": "missed, with an error in a change of 21% (23% among films), against a bar of 11% and 64% for predicting no change", "least_change_taken_as_resolved": "26%"}, "refractive index": {"bar": "missed, with an error in a change of 4.1% among films, against a bar of 3.5% and 19% for predicting no change", "least_change_taken_as_resolved": "7%"}, "dielectric constant κ": {"bar": "missed, with an error in a change of 37% (45% among films), against a bar of 15% and 90% for predicting no change", "least_change_taken_as_resolved": "57%"}, "Tauc gap": {"bar": "missed, with an error in a change of 23%, against a bar of 9% and 39% for predicting no change", "least_change_taken_as_resolved": "26%"}, "mean bond length": {"bar": "missed, with an error in a change of 2.7% among films, against a bar of 2% and 22% for predicting no change", "least_change_taken_as_resolved": "4%"}, "mean coordination number": {"bar": "missed, with an error in a change of 13% (15% among films), against a bar of 10% and 69% for predicting no change", "least_change_taken_as_resolved": "17%"}}}, "atoms_in_the_cell": {"Hf": 29, "La": 6, "O": 67}, "density_g_per_cm3": 8.825, "youngs_modulus_gpa": 137.118, "mean_coordination": 6.457, "mean_bond_length_angstrom": 2.181, "formation_energy_ev_per_atom": -3.741, "bulk_modulus_gpa": 125.24, "shear_modulus_gpa": 52.036, "failures": [], "structure_from_the_learned_potential": {"cubic_cell_side_angstrom": 11.039, "positions_angstrom": {"Hf": [[8.375, 5.981, 3.43], [3.101, 3.704, 10.04], [10.147, 8.376, 2.093], [6.366, 9.869, 6.22], [6.172, 4.429, 9.037], [7.411, 10.916, 3.325], [8.38, 6.777, 10.61], [1.234, 10.927, 3.397], [7.927, 1.612, 8.545], [5.893, 9.863, 10.461], [3.708, 1.69, 4.682], [6.426, 2.904, 3.515], [4.415, 1.506, 8.086], [5.484, 5.192, 1.351], [4.218, 4.322, 6.246], [5.364, 7.452, 4.05], [2.502, 0.281, 10.82], [4.381, 10.059, 2.573], [10.252, 10.945, 6.054], [1.547, 5.959, 7.824], [2.449, 5.699, 4.184], [2.737, 3.425, 2.198], [0.227, 5.353, 1.161], [10.954, 7.743, 5.649], [5.316, 7.295, 7.825], [0.379, 8.472, 9.523], [8.542, 9.078, 8.401], [5.547, 1.684, 0.596], [8.808, 3.472, 0.516]], "La": [[3.003, 7.414, 0.602], [8.392, 5.694, 6.921], [0.408, 2.025, 8.512], [9.681, 0.184, 0.351], [2.681, 9.43, 6.393], [10.261, 3.021, 3.795]], "O": [[8.573, 7.056, 1.633], [3.421, 5.462, 2.261], [1.788, 7.336, 5.059], [7.202, 6.953, 4.693], [7.079, 0.688, 10.282], [1.061, 4.554, 3.036], [0.626, 9.62, 4.917], [8.889, 4.649, 4.868], [1.043, 8.115, 7.588], [9.291, 2.207, 9.992], [5.28, 3.045, 10.263], [5.282, 1.056, 3.445], [2.231, 4.906, 6.109], [4.539, 0.371, 10.042], [10.069, 10.135, 9.148], [5.939, 9.555, 3.998], [7.219, 2.477, 1.331], [6.195, 2.307, 7.917], [1.997, 1.831, 3.335], [9.985, 2.218, 1.552], [4.87, 8.365, 6.043], [1.718, 4.192, 0.516], [1.953, 9.427, 10.263], [4.495, 9.129, 0.682], [6.078, 10.82, 1.471], [0.911, 0.227, 7.032], [4.187, 3.851, 8.261], [10.682, 0.813, 4.308], [7.142, 8.19, 7.131], [3.679, 8.292, 3.125], [5.479, 2.99, 5.25], [0.818, 7.104, 1.805], [4.263, 5.384, 10.692], [4.904, 3.271, 2.035], [1.286, 6.702, 9.904], [3.094, 10.751, 4.389], [6.726, 6.435, 9.187], [9.69, 9.046, 6.614], [3.292, 2.23, 6.529], [9.375, 7.262, 8.836], [9.454, 1.443, 7.177], [7.607, 8.778, 10.257], [4.727, 0.001, 6.736], [9.958, 7.342, 3.924], [8.721, 9.912, 2.299], [5.894, 5.31, 7.098], [10.786, 6.018, 6.693], [4.376, 5.926, 4.873], [5.728, 6.962, 2.091], [7.979, 10.574, 5.209], [8.014, 1.779, 3.745], [6.833, 4.745, 2.925], [3.279, 2.162, 0.61], [10.129, 8.255, 0.078], [9.591, 4.66, 2.181], [5.008, 8.859, 8.972], [3.45, 6.6, 7.809], [3.32, 3.663, 4.215], [9.807, 5.197, 10.764], [2.699, 1.775, 9.188], [0.69, 0.935, 10.578], [1.52, 4.192, 8.817], [0.248, 10.042, 1.941], [8.005, 3.912, 8.48], [2.724, 10.857, 1.76], [7.166, 4.96, 0.097], [7.364, 10.708, 7.862]]}}, "structure_relaxed_by_dft": {"cubic_cell_side_angstrom": 11.004, "positions_angstrom": {"Hf": [[8.354, 5.956, 3.422], [3.082, 3.676, 10.005], [10.113, 8.343, 2.099], [6.341, 9.853, 6.197], [6.126, 4.418, 9.019], [7.385, 10.883, 3.311], [8.349, 6.757, 10.583], [1.228, 10.893, 3.381], [7.909, 1.635, 8.501], [5.877, 9.837, 10.44], [3.705, 1.673, 4.693], [6.41, 2.898, 3.503], [4.425, 1.534, 8.086], [5.469, 5.2, 1.366], [4.201, 4.307, 6.215], [5.352, 7.441, 4.046], [2.508, 0.264, 10.789], [4.355, 10.026, 2.575], [10.192, 10.898, 6.011], [1.528, 5.924, 7.787], [2.447, 5.708, 4.154], [2.744, 3.401, 2.199], [0.245, 5.355, 1.13], [10.917, 7.725, 5.633], [5.298, 7.272, 7.796], [0.36, 8.426, 9.498], [8.5, 9.058, 8.379], [5.53, 1.676, 0.6], [8.785, 3.478, 0.5]], "La": [[3.005, 7.379, 0.579], [8.343, 5.689, 6.907], [0.413, 1.976, 8.492], [9.629, 0.182, 0.354], [2.663, 9.4, 6.397], [10.251, 3.02, 3.769]], "O": [[8.524, 7.036, 1.638], [3.45, 5.45, 2.243], [1.798, 7.327, 5.085], [7.182, 6.927, 4.697], [7.056, 0.681, 10.231], [1.072, 4.554, 3.008], [0.588, 9.578, 4.877], [8.845, 4.612, 4.857], [1.022, 8.066, 7.579], [9.266, 2.198, 9.951], [5.238, 2.943, 10.147], [5.267, 1.064, 3.404], [2.216, 4.895, 6.072], [4.523, 0.348, 9.987], [10.048, 10.094, 9.145], [5.92, 9.538, 4.001], [7.205, 2.473, 1.328], [6.195, 2.336, 7.834], [1.99, 1.828, 3.343], [9.987, 2.24, 1.53], [4.851, 8.35, 6.025], [1.737, 4.182, 0.516], [1.945, 9.386, 10.209], [4.443, 9.134, 0.678], [6.067, 10.778, 1.462], [0.908, 0.182, 7.003], [4.159, 3.837, 8.224], [10.65, 0.821, 4.292], [7.117, 8.17, 7.108], [3.651, 8.251, 3.134], [5.462, 2.966, 5.24], [0.842, 7.091, 1.839], [4.292, 5.316, 10.632], [4.903, 3.273, 2.006], [1.255, 6.647, 9.927], [3.086, 10.702, 4.374], [6.704, 6.433, 9.161], [9.653, 9.006, 6.609], [3.273, 2.244, 6.522], [9.35, 7.248, 8.809], [9.43, 1.443, 7.137], [7.594, 8.759, 10.244], [4.721, 0.043, 6.691], [9.922, 7.305, 3.919], [8.686, 9.873, 2.291], [5.864, 5.299, 7.092], [10.741, 5.985, 6.66], [4.368, 5.913, 4.86], [5.717, 6.991, 2.071], [7.982, 10.537, 5.193], [8.001, 1.773, 3.718], [6.788, 4.752, 2.927], [3.286, 2.129, 0.624], [10.093, 8.182, 0.095], [9.556, 4.666, 2.163], [4.989, 8.832, 8.948], [3.423, 6.588, 7.79], [3.337, 3.659, 4.198], [9.774, 5.188, 10.721], [2.686, 1.755, 9.172], [0.696, 0.921, 10.569], [1.506, 4.16, 8.778], [0.226, 10.018, 1.925], [7.983, 3.911, 8.489], [2.698, 10.823, 1.769], [7.131, 4.93, 0.089], [7.345, 10.686, 7.824]]}}, "run_times": ["melt and quench on the learned potential PET-MAD-S 1.6 (with VASP's single points, to correct its pressure), 6 runs (97 to 102 atoms): 6,612 to 7,772 s each on 4 vCPUs (AMD EPYC).", "r²SCAN+rVV10 relaxation in VASP, 6 runs (97 to 102 atoms): 569 to 2,387 s each on 16 vCPUs (AMD EPYC, Intel Xeon).", "r²SCAN response to a field in VASP, 4 runs (97 to 102 atoms): 2,082 to 3,278 s each on 16 vCPUs (AMD EPYC).", "r²SCAN+rVV10 force constants in VASP, 4 runs (97 to 102 atoms): 812 to 1,218 s each on 16 vCPUs (AMD EPYC).", "r²SCAN+rVV10 elastic constants in VASP, 6 runs (97 to 102 atoms): 1,247 to 2,516 s each on 16 vCPUs (AMD EPYC).", "HSE06 levels in VASP, 4 runs (97 to 102 atoms): 256 to 518 s each on 16 vCPUs (AMD EPYC, Intel Xeon).", "r²SCAN optical spectrum in VASP, 4 runs (97 to 102 atoms): 723 to 1,432 s each on 16 vCPUs (AMD EPYC, Intel Xeon)."]}